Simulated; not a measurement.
{"formula": "C17H19NO2", "space_group": "P2_1", "property": "band gap", "method": {"name": "HSE06, without phonons or spin–orbit coupling, but for the values that name the coupling", "program": "dft", "known_error": ""}, "notes": ["Coordinates of k are in the reciprocal axes of the conventional cell."], "structure": {"cell": {"a": 5.878, "b": 18.05, "c": 6.15, "beta": 95.27}, "sites": [["C", "2a", -0.0055, 0, 0.475], ["C", "2a", 0.0076, 0.0812, 0.1754], ["C", "2a", 0.0142, 0.6619, 0.1507], ["C", "2a", 0.091, 0.7422, 0.503], ["C", "2a", 0.1175, 0.609, 0.0261], ["C", "2a", 0.1338, 0.6882, 0.3417], ["C", "2a", 0.1613, 0.8522, 0.8813], ["C", "2a", 0.2773, 0.7428, 0.6563], ["C", "2a", 0.3199, 0.7838, 0.8661], ["C", "2a", 0.3401, 0.5827, 0.0898], ["C", "2a", 0.3287, 0.9154, 0.9456], ["C", "2a", 0.3541, 0.6581, 0.4063], ["C", "2a", 0.4035, 0.3355, 0.8428], ["C", "2a", 0.4378, 0.3178, 0.0885], ["C", "2a", 0.4289, 0.901, 0.1819], ["C", "2a", 0.4591, 0.6061, 0.2814], ["C", "2a", 0.4696, 0.3956, 0.1865], ["H", "2a", -0.0091, 0.0426, 0.6003], ["H", "2a", 0.0613, 0.2753, 0.4928], ["H", "2a", 0.0375, 0.8442, 1.0008], ["H", "2a", 0.1113, 0.4533, 0.486], ["H", "2a", 0.0671, 0.8633, 0.7234], ["H", "2a", 0.1558, 0.1818, 0.9032], ["H", "2a", 0.1699, 0.9825, 0.4611], ["H", "2a", 0.2273, 0.3527, 0.7967], ["H", "2a", 0.2547, 0.9705, 0.9189], ["H", "2a", 0.2942, 0.7445, 0.9968], ["H", "2a", 0.3017, 0.2843, 0.1475], ["H", "2a", 0.2945, 0.886, 0.2853], ["H", "2a", 0.3205, 0.4311, 0.149], ["H", "2a", 0.4181, 0.5441, -0.015], ["H", "2a", 0.3714, 0.0857, 0.6667], ["H", "2a", 0.4206, 0.1752, 0.3141], ["H", "2a", 0.4397, 0.2877, 0.742], ["H", "2a", 0.4823, 0.4497, 0.7472], ["H", "2a", 0.4842, 0.8953, 0.6371], ["O", "2a", 0.1073, 0.5276, 0.7298], ["O", "2a", 0.1958, 0.1021, 0.2516], ["N", "2a", 0.4344, 0.6916, 0.5962]], "relaxed_in": "r²SCAN+rVV10", "starting_structure": "a measured one from the Crystallography Open Database"}, "values": {"band_gap_eV": 3.78, "gap_type": "indirect, but nearly direct", "valence_top_at": "zone-boundary point k = (0.5, 0, −0.5)", "conduction_bottom_at": "zone-boundary point k = (0.5, 0, 0)", "least_direct_gap_eV": 3.8, "least_direct_gap_at": "zone-boundary point k = (0.5, 0, 0)", "band_gap_with_spin_orbit_eV": 3.78}, "ground_state": {"method": "r²SCAN+rVV10", "program": "dft", "energy_above_hull_meV_per_atom": 139, "band_gap_eV": 3.06, "magnetic_order": "none"}, "notes_on_the_results": {"notes": ["Spin–orbit coupling doesn't change the gap in r²SCAN on this structure, and so is taken not to change HSE06's."]}, "run_times": {"this_property": ["HSE06 single point with band energies (78 atoms, 12 k-points, bands at 6 k-points): 53 s on 32 vCPUs (Intel Xeon).", "r²SCAN single point, 2 runs (78 atoms): 22 s (16 k-points) and 49 s (72 k-points) on 16 vCPUs (Intel Xeon).", "r²SCAN single point with band energies, 2 runs (78 atoms, 16 k-points): 20 s (bands at 44 k-points) and 76 s (bands at 64 k-points) on 16 vCPUs.", "r²SCAN+SOC single point with band energies (78 atoms, 16 k-points, with a search for the band edges over many further k-points): 4.6 min on 16 vCPUs (Intel Xeon).", "Together these used 2.4 vCPU-hours.", "Of these, the runs added for a study of the band edges with spin–orbit coupling (methods run: r²SCAN, r²SCAN+SOC) used 2.0 vCPU-hours.", "A calculation may also rest on runs that weren't added for it."]}}